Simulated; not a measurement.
{"formula": "Ag3PO4", "space_group": "P-43n", "property": "relaxed structure and ground state", "method": {"name": "vdW-DF3-opt2", "program": "VASP 6.6.1", "in_general": "The crystal is relaxed with density functional theory in VASP, a plane-wave PAW code, using vdW-DF3-opt2, a nonlocal van der Waals functional, with spin. DFT starts from a learned potential's guess (PET-MAD or PET-OMat) where that lies near the starting structure, and from the starting structure too where the guess goes far. A few collinear magnetic orders are tried wherever a moment survives, and the relaxation keeps the starting symmetry unless such an order lowers it. All this is at 0 K, for perfectly ordered crystals, without zero-point energy, spin–orbit coupling or a Hubbard U. VASP gives the energies, forces and stresses, and our own optimiser moves the atoms and the cell, with the stress corrected for the finite cutoff."}, "structure": {"cell": {"a": 6.023}, "sites": [["Ag", "6c", 0.25, 0.5, 0], ["P", "2a", 0, 0, 0], ["O", "8e", 0.1499, 0.1499, 0.1499]], "relaxed_in": "vdW-DF3-opt2", "starting_structure": "a measured one from the Crystallography Open Database", "before_relaxation": {"space_group": "P-43n", "cell": {"a": 6.026}, "sites": [["Ag", "6c", 0.25, 0.5, 0], ["P", "2a", 0, 0, 0], ["O", "8e", 0.1486, 0.1486, 0.1486]]}}, "values": {"volume_Å3_per_atom": 13.65, "density_g_per_cm3": 6.36, "formation_energy_eV_per_atom": -1.14, "band_gap_eV": 0.13, "least_direct_gap_eV": 0.25, "magnetic_order": "none"}, "measured": ["Measured at an unlisted temperature: a = 6.026 Å (Masse et al., Zeitschrift für Kristallographie 144, 76, 1976; COD 1007043). The relaxed volume is 0.1% smaller. In the measured cell, the relaxed fractional coordinates put every atom within 0.02 Å of its measured place."], "notes_on_the_results": {"notes": ["Relaxed Ag₃PO₄: space group P-43n, 16 atoms in the primitive cell, 13.65 Å³ per atom, 6.36 g/cm³", "Neighbours: Ag has 4 O at 2.37 Å and 2 Ag at 3.01 Å [AgO₄, with angles of 94 and 151°]. P has 4 O at 1.56 Å. O has 1 P at 1.56 Å and 3 Ag at 2.37 Å.", "Formation energy: −1.140 eV per atom, from fcc Ag (space group Fm-3m), black P (space group Cmce; measured enthalpies start from red P or else from white P, which lies higher) and O₂ molecules.", "Magnetism: no moments. No lower state came from starting with parallel or opposed spins.", "Band gap (vdW-DF3-opt2): 0.13 eV, indirect, from M to Γ. The least direct gap is 0.25 eV, at Γ."]}, "run_times": {"this_calculation": ["VASP, vdW-DF3-opt2 single point, 5 runs (16 atoms): from 22 s (3×3×3 k-mesh, spin-polarised, light settings) to 88 s (128 k-points) on 32 vCPUs, summing to 3.9 min.", "The learned potential PET-OMat, finite-difference Hessian to precondition DFT's relaxation (16 atoms): 10 s on 4 vCPUs (AMD EPYC).", "VASP, vdW-DF3-opt2 relaxation (16 atoms, 54 k-points, 3 steps): 69 s on 32 vCPUs (AMD EPYC).", "VASP, vdW-DF3-opt2 single point with band energies (16 atoms, 5×5×5 k-mesh, bands at 42 k-points): 1.7 min on 32 vCPUs (AMD EPYC).", "Together these used 3.6 vCPU-hours."]}}